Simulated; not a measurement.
{"series": "Si3H8* → SiH3SiHSiH3* + H* on δ-Ni₂Si(100)", "what_changes": "the layer that covers the face", "about": "These values are gathered from the members' own records, and the series may have further members that aren't given here. A pair of members is compared in the methods that have both. The methods disagree on it if two put it in opposite orders, each by more than any stated margin, and it's otherwise too close to tell if one is within that margin. Signs are counted likewise. A percentage is null where the mean size is within the margin. Agreement between methods doesn't show that they're right.", "quantities": [{"quantity": "the top above the free molecule, in eV", "methods_and_checks": ["Plane-wave PAW DFT. rev-vdW-DF2 made the structures and vibrations, from starts that learned potentials proposed, and r²SCAN+rVV10, optB88-vdW and RPBE are single points on those structures. optB88-vdW is close kin to rev-vdW-DF2, so their agreement shows little. RPBE has no dispersion, so it binds large fragments too weakly, to the slab and to each other. A star marks what is adsorbed. Energies are electronic, with no zero-point energy unless they say so. PET-MAD ran with D3 dispersion. A covered cell keeps its whole layer, and no barrier to getting through that is counted. Against 15 barriers of small molecules on Ru, Rh, Ir and NiAl, derived from measurements (three are those of functionals that match molecular beams, one of them RPBE), the mean absolute error was 0.41 eV (46% of the mean size) in rev-vdW-DF2, 0.50 (55%) in r²SCAN+rVV10, 0.35 (39%) in optB88-vdW and 0.16 (18%) in RPBE. On average rev-vdW-DF2 put the 7 from the gas 0.56 eV (77%) too low, the 5 splittings on the surface 0.29 eV (31%) too low and the 3 recombinations 0.28 eV (22%) too high. In rev-vdW-DF2, 29 differences between them of over 0.2 eV (0.87 on average) were 58% off, and 86% had the right sign. So rev-vdW-DF2 missed our pass mark (0.2 eV and 25%, with differences under 50% off and 85% right in sign). RPBE met it. Trends between faces are barely tested. No measured case had a halogen, a precursor or a large ligand, or was on Mo or a silicide. That check is of clean faces. Among spectators only two values were checked, water's binding among O on Ru and CO's barrier to burning among O on Rh (with 0.44 of a layer, against the measured 0.5), and the mean absolute error was 0.18 eV (20% of the mean size) in rev-vdW-DF2, 0.33 (37%) in r²SCAN+rVV10, 0.18 (21%) in optB88-vdW and 0.27 (30%) in RPBE. These are too few for a pass."], "members": [{"member": "none", "rev-vdW-DF2": -3.01, "r²SCAN+rVV10": -3.42, "optB88-vdW": -2.74, "RPBE": -1.93}, {"member": "CH2CHCH2*, 3 in the cell, or 2.9 a nm²", "note": "Its own record lists doubts. ", "rev-vdW-DF2": -1.89, "r²SCAN+rVV10": -2.38, "optB88-vdW": -1.64, "RPBE": -0.03}, {"member": "PF3*, 3 in the cell, or 2.9 a nm²", "note": "Its own record lists doubts. ", "rev-vdW-DF2": -2.95, "r²SCAN+rVV10": -3.36, "optB88-vdW": -2.77, "RPBE": -1.1}, {"member": "CO*, 6 in the cell, or 5.7 a nm²", "note": "Its own record lists doubts.", "rev-vdW-DF2": -1.05, "r²SCAN+rVV10": -1.21, "optB88-vdW": -1.04, "RPBE": 0.44}, {"member": "Cl*, 6 in the cell, or 5.7 a nm²", "note": "Its own record lists doubts.", "rev-vdW-DF2": -1.27, "r²SCAN+rVV10": -1.6, "optB88-vdW": -1.07, "RPBE": 0.3}, {"member": "Si*, 14 in the cell, or 13.4 a nm²", "note": "Its own record lists doubts.", "rev-vdW-DF2": -0.17, "r²SCAN+rVV10": -0.28, "optB88-vdW": -0.14, "RPBE": 0.84}], "agreement": {"margin": 0.05, "all methods but RPBE": {"on_each_member's_sign": {"agree": 6, "disagree": 0}, "on_each_pair's_order": {"agree": 13, "disagree": 0, "too_close_to_tell": 2}}, "all methods": {"on_each_member's_sign": {"agree": 2, "disagree": 3, "too_close_to_tell": 1}, "on_each_pair's_order": {"agree": 13, "disagree": 0, "too_close_to_tell": 2}}, "r²SCAN+rVV10 against rev-vdW-DF2": {"on_each_member's_sign": {"agree": 6, "disagree": 0}, "on_each_pair's_order": {"agree": 15, "disagree": 0}, "mean_difference": -0.318, "mean_absolute_difference_as_percent_of_the_mean_size": 18.5, "mean_absolute_difference_in_changes_between_members_as_percent_of_their_mean_size": 13.3}, "optB88-vdW against rev-vdW-DF2": {"on_each_member's_sign": {"agree": 6, "disagree": 0}, "on_each_pair's_order": {"agree": 13, "disagree": 0, "too_close_to_tell": 2}, "mean_difference": 0.157, "mean_absolute_difference_as_percent_of_the_mean_size": 9.1, "mean_absolute_difference_in_changes_between_members_as_percent_of_their_mean_size": 9.6}, "RPBE against rev-vdW-DF2": {"on_each_member's_sign": {"agree": 2, "disagree": 3, "too_close_to_tell": 1}, "on_each_pair's_order": {"agree": 15, "disagree": 0}, "mean_difference": 1.48, "mean_absolute_difference_as_percent_of_the_mean_size": 85.7, "mean_absolute_difference_in_changes_between_members_as_percent_of_their_mean_size": 32.4}}}]}